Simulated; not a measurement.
{"formula": "Lu2ZrO5", "space_group": "Cmcm", "property": "Seebeck coefficient against doping and temperature", "of": {"carriers": "electrons"}, "method": {"name": "Boltzmann equation at a constant relaxation time, on r²SCAN's bands with spin–orbit coupling", "program": "The DFT code and BoltzTraP2 26.3.1", "known_error": "In our only tests with gaps over 1 eV in r²SCAN, on three oxides and TiCoSb, whose gaps reach 2.2 eV, it fell short of all 14 measured coefficients, typically by a third. Our checks add no k-points between the lines that a note describes, so a value can occasionally be off by several times what they show, above all where many bands cross near an edge, as in a supercell."}, "notes": ["Each mass is that of one parabolic band with as many electrons and the same conductivity or Seebeck coefficient.", "The values without an axis are for grains of all orientations side by side.", "While one sign of carrier conducts, the coefficient depends on how the relaxation time changes with energy, and not on its length. The second set of values has scattering in proportion to the density of states, which in doped crystals missed measurements by more, nearly always falling short, and sometimes had the wrong sign.", "Doping only moves the Fermi level in the static crystal's bands, which is crude at 10²¹ per cm³. Phonon drag and polarons are left out, and whether the crystal can be so doped or so heated isn't calculated.", "The remaining notes are on the crystal's structure and ground state.", "The gap in r²SCAN is typically 20 to 30% too narrow, by our tests."], "structure": {"cell": {"a": 4.059, "b": 10.937, "c": 10.772}, "sites": [["Lu", "8f", 0, 0.1397, 0.0641], ["Zr", "4c", 0, 0.8201, 0.25], ["O", "4c", 0, 0.2556, 0.25], ["O", "8f", 0, 0.0481, 0.6182], ["O", "8f", 0, 0.2948, 0.5828]], "relaxed_in": "r²SCAN", "starting_structure": "a calculated one, made by putting other elements into a structure from the Materials Project or the Crystallography Open Database and relaxing it with the learned potential PET-OMat"}, "values": {"net_doping_per_cm3": [1e+18, 1e+19, 1e+20, 1e+21], "seebeck_coefficient_microvolt_per_K": {"300 K": [-404, -213, -69, -41], "600 K": [-498, -303, -133, -81], "900 K": [-577, -381, -205, -116]}, "seebeck_coefficient_with_scattering_by_density_of_states_microvolt_per_K": {"300 K": [-359, -172, -42, 104], "600 K": [-445, -251, -81, 70], "900 K": [-504, -308, -125, 28]}, "seebeck_coefficient_by_axis_microvolt_per_K": {"a": {"300 K": [-404, -214, -70, -70], "600 K": [-503, -308, -144, -123], "900 K": [-601, -405, -236, -160]}, "b": {"300 K": [-404, -213, -70, -14], "600 K": [-496, -301, -128, -40], "900 K": [-564, -367, -186, -71]}, "c": {"300 K": [-404, -213, -68, -26], "600 K": [-495, -300, -128, -54], "900 K": [-566, -370, -191, -89]}}, "conductivity_over_relaxation_time_1e18_per_ohm_m_s": {"300 K": [0.055, 0.55, 5.2, 24], "600 K": [0.052, 0.51, 4.7, 22], "900 K": [0.041, 0.41, 3.7, 19]}, "conductivity_over_relaxation_time_by_axis_1e18_per_ohm_m_s": {"a": {"300 K": [0.052, 0.52, 4.9, 31], "600 K": [0.05, 0.49, 4.6, 29], "900 K": [0.042, 0.42, 3.9, 26]}, "b": {"300 K": [0.06, 0.59, 5.6, 22], "600 K": [0.056, 0.56, 5.1, 19], "900 K": [0.044, 0.43, 3.8, 16]}, "c": {"300 K": [0.053, 0.53, 5.0, 21], "600 K": [0.05, 0.49, 4.5, 18], "900 K": [0.039, 0.38, 3.3, 15]}}, "fermi_level_above_the_conduction_band_bottom_eV": {"300 K": [-0.06, 0.01, 0.15, 0.41], "600 K": [-0.17, -0.04, 0.12, 0.37], "900 K": [-0.32, -0.14, 0.06, 0.32]}, "conductivity_mass_in_electron_masses": {"300 K": [0.51, 0.51, 0.55, 1.2], "600 K": [0.54, 0.55, 0.59, 1.3], "900 K": [0.68, 0.69, 0.77, 1.5]}, "seebeck_mass_in_electron_masses": {"300 K": [0.5, 0.5, 0.51, 1.4], "600 K": [0.52, 0.52, 0.56, 1.4], "900 K": [0.64, 0.64, 0.72, 1.4]}, "highest_power_factor_over_relaxation_time_1e10_W_per_m_K2_s": {"300 K": 4.1, "600 K": 14, "900 K": 26}, "doping_at_that_power_factor_per_cm3": {"300 K": 1e+21, "600 K": 1e+21, "900 K": 1e+21}, "seebeck_coefficient_at_that_power_factor_microvolt_per_K": {"300 K": -41, "600 K": -81, "900 K": -116}, "with_a_coefficient_of_at_least_100_microvolt_per_K": {"highest_power_factor_over_relaxation_time_1e10_W_per_m_K2_s": {"300 K": 2.9, "600 K": 8.7}, "doping_at_that_power_factor_per_cm3": {"300 K": 3e+19, "600 K": 2e+20}, "seebeck_coefficient_at_that_power_factor_microvolt_per_K": {"300 K": -135, "600 K": -101}}, "gap_of_these_bands_eV": 4.41}, "ground_state": {"method": "r²SCAN", "program": "dft", "energy_above_hull_meV_per_atom": 37, "magnetic_order": "none"}, "notes_on_the_results": {"notes": ["The bands have a gap of 4.41 eV, against a gap of 4.54 eV without spin–orbit coupling.", "Within 0.3 eV of their bottom, the conduction bands have minima at Γ (one valley).", "The sums count the calculated bands' states within 1.2 eV of the band edges, with BoltzTraP2's limit on the Fermi function's argument (fd._FD_XMAX) set to 60. For the second set, our script finds the mean squared velocity at each energy in bins of 0.005 meV, on up to eight randomly shifted k-meshes.", "BoltzTraP2 interpolated the bands from 324 k-points that symmetry leaves distinct, and misses further points near the edges by about 1 meV. The crystal's lattice planes lie up to 10.8 Å apart, so each k-point near a band edge was put on a line of 12 across the zone, at right angles to those planes. As a check, the sums were repeated with lines of half as many, and with a Fourier series that is smoother from one line to the next, each time with other random shifts. That changes the given tables of Seebeck coefficients and conductivities by 5% or less, with a coefficient's size taken as at least 86 μV/K and at most 500.", "The highest power factor is sought among the dopings of 10¹⁷ to 10²¹ per cm³ that give the coefficient the carriers' own sign, and leave the Fermi level within 0.5 eV of the gap. At 300, 600 and 900 K it is still rising at one of those limits. At 300 and 600 K its coefficient is under 100 μV/K in size, so the carriers' own conduction of heat would leave a poor thermoelectric."]}, "run_times": {"this_property": ["r²SCAN+SOC single point with band energies, 3 runs (16 atoms, 48 k-points): from 19 s (bands at 27 k-points) to 41 s (bands at 96 k-points) on 16 vCPUs (AMD EPYC), summing to 89 s.", "r²SCAN+SOC single point with band energies (16 atoms, 48 k-points, bands at 207 k-points): 85 s on 16 vCPUs (Intel Xeon).", "BoltzTraP2, band interpolation and Boltzmann transport, 3 runs (16 atoms, 26 bands): from 46 s to 49 s (both of those: 324 irreducible k-points) on 4 vCPUs (AMD EPYC), summing to 2.4 min.", "BoltzTraP2, band interpolation and search for valleys (16 atoms, 26 bands, 123 irreducible k-points): 4 s on 4 vCPUs (AMD EPYC).", "Together these used 56 vCPU-minutes."]}}